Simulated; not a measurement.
{"formula": "Cu3NiSe4", "space_group": "I-42m", "property": "electric field gradients and quadrupole couplings", "method": {"name": "r²SCAN", "program": "our DFT code", "known_error": "In our tests on 74 crystals, none a known magnet or with a U, 83 quadrupole couplings lay typically 10% from the measured ones, but small ones can be far off, and in four salts with nearly degenerate d orbitals Fe's Mössbauer splittings were mostly 1.6 to 3 times too large."}, "notes": ["The gradients are for atoms at rest. Vzz is the tensor's principal value of largest size. A coupling is the size of eQVzz/h, for the isotope's tabulated quadrupole moment Q (Stone, IAEA, INDC(NDS)-0833, 2021). A site's number counts its element's sites in the structure's order.", "The gradient at Ni is less sure than the known error says. In our repeats of gradients over 0.3 × 10²¹ V/m² that passed our other checks, our DFT code's and VASP's sizes differed by over a quarter at 17 of 48 sites of Ni and 12 of 44 of Ir, against 4% of all others.", "The remaining notes are on the crystal's structure and ground state.", "A non-collinear magnetic order, of which none was calculated, may be lower.", "Without a U, r²SCAN can turn an insulating sulfide or selenide with moments into a metal, as r²SCAN did GaV₄S₈ in our tests, though most such metals had no gap in HSE06 either.", "r²SCAN can give a metal moments that are too large, or that the real one lacks, and can choose the wrong order."], "caution": "Some of these results are doubtful; see the notes after them.", "structure": {"cell": {"a": 5.421, "c": 10.849}, "sites": [["Cu", "2a", 0, 0, 0], ["Cu", "4d", 0, 0.5, 0.25], ["Ni", "2b", 0, 0, 0.5], ["Se", "8i", 0.2443, 0.2443, 0.3775]], "relaxed_in": "r²SCAN", "starting_structure": "a calculated one from the Open Quantum Materials Database"}, "values": {"sites": {"Cu1": {"Vzz_1e21_V_per_m2": 1.1, "asymmetry": 0.67, "Vzz_axis": "along c", "isotope": "63Cu", "quadrupole_coupling_size_MHz": 5.83, "highest_NQR_line_MHz": 3.12}, "Cu2": {"Vzz_1e21_V_per_m2": 0.31, "asymmetry": 0.23, "Vzz_axis": "at right angles to c", "isotope": "63Cu", "quadrupole_coupling_size_MHz": 1.63, "highest_NQR_line_MHz": 0.823}, "Ni": {"Vzz_1e21_V_per_m2": -1.46, "asymmetry": 0.91, "isotope": "61Ni", "quadrupole_coupling_size_MHz": 5.7, "highest_NQR_line_MHz": 3.22}, "Se": {"Vzz_1e21_V_per_m2": 5.02, "asymmetry": 0.15}}}, "ground_state": {"method": "r²SCAN", "program": "our DFT code", "energy_above_hull_meV_per_atom": 47, "magnetic_order": "antiferromagnetic", "kind_of_order_is_decided_in_this_method": false}, "notes_on_the_results": {"notes": ["At Cu1, a coarser mesh of k-points changes the gradient by 9%.", "By Löwdin's projections, Cu1's d orbitals hold 9.65 electrons, and dxy + dx²−y² − (dxz + dyz)/2 − dz² is 0.00, with z along the axis of Vzz; Cu2's d orbitals hold 9.65 electrons, and dxy + dx²−y² − (dxz + dyz)/2 − dz² is −0.01, with z along the axis of Vzz. These counts move charge from anions to cations, so they compare only between sites with like neighbours, and to about 0.03 electron. A positive imbalance makes Vzz more positive, but uneven p orbitals, which aren't counted, often outweigh it.", "At Ni and Se, a coarser mesh of k-points may change the gradient by up to a quarter, or by 0.04 × 10²¹ V/m² where it is small.", "The gradients are those of the magnetic state, whose order, uneven filling of the orbitals or slight distortion can give a site a gradient or an asymmetry that the structure's symmetry forbids. Where it makes a site's atoms differ, the largest is given. Vzz runs from +3.48 to +5.02 at Se. An NQR line leaves out the hyperfine field of that order, which would split it.", "Where the asymmetry is near 1, Vzz's sign and axis say little.", "The remaining notes are on the crystal's structure and ground state.", "The magnetic order is undecided, since the lowest states are too close to rank with confidence.", "In its magnetic order, a distortion strains the crystal by up to 0.4% and shifts atoms by up to 0.03 Å, which is averaged out in the structure that is given."]}, "run_times": {"this_property": ["Our DFT code, r²SCAN single point with electric field gradients, 2 runs (16 atoms, spin-polarised): 80 s (300 k-points) and 2.6 min (576 k-points) on 16 vCPUs (AMD EPYC).", "Our DFT code, r²SCAN single point (16 atoms, 300 k-points, spin-polarised): 1.7 min on 16 vCPUs (AMD EPYC).", "Together these used 91 vCPU-minutes."]}}